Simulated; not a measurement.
{"formula": "BaSi6ON8", "space_group": "Imm2", "property": "spontaneous polarisation and its reversal", "method": {"name": "r²SCAN, by the Berry phase along a path from a relaxed non-polar structure, at 0 K", "program": "The DFT code, with our own scripts for that structure, the path, the branch and the barrier", "known_error": "No measurement tests this route's polarisation, but those of 22 ferroelectric phases were typically 28% from the measured ones in our tests."}, "notes": ["The polarisation by this route is the change from the reference, a non-polar structure halfway to the reversed crystal, on the one branch that the Berry phase follows over 7 points of a path from there to the crystal, which are interpolated and not relaxed. It is the charge that this route carries, and one that moves other atoms, or turns whole molecules, can give another size or the opposite sign.", "The reference was relaxed with its symmetry held, and is given with its own axes, origin and order of sites.", "The shifts of the crystal's sites run from the reference to the crystal, and are measured from the mean of the O atoms.", "The reference is the top of the path. Another route could be easier.", "The ideal field comes from the path's steepest slope of the energy against the polarisation, with the whole crystal turning over at once. Real crystals switch at far lower fields, by moving the walls between domains, if they don't break down first.", "The remaining notes are on the crystal's structure and ground state.", "The gap in r²SCAN is typically 20 to 30% too narrow, by our tests."], "caution": "Some of these results are doubtful; see the notes after them.", "structure": {"cell": {"a": 8.121, "b": 9.716, "c": 4.841}, "sites": [["Ba", "2a", 0, 0, 0], ["Si", "4d", 0, 0.3389, 0.4616], ["Si", "8e", 0.1959, 0.3406, 0.9653], ["O", "2b", 0, 0.5, 0.3791], ["N", "4c", 0.2281, 0, 0.4358], ["N", "4d", 0, 0.3121, 0.8112], ["N", "8e", 0.1747, 0.2776, 0.3038]], "relaxed_in": "r²SCAN", "starting_structure": "a calculated one from the Materials Project"}, "values": {"spontaneous_polarisation_μC_per_cm2": null, "switching_barrier_upper_bound_meV_per_atom": 434, "polar_well_depth_upper_bound_meV_per_atom": null, "ideal_switching_field_upper_bound_MV_per_cm": 85.9, "polarisation_by_this_route_μC_per_cm2": 132, "its_components_along_the_axes_μC_per_cm2": {"c": 132}, "quanta_between_branches_μC_per_cm2": {"c": 40.6}, "shifts_along_the_polarisation_Å": {"Ba": 0.59, "Si1": 0.4, "Si2": 0.42, "O": 0.0, "N1": 0.27, "N2": -0.33, "N3": -0.36}, "reference_band_gap_eV": 2.72, "reference_energy_above_the_crystal_meV_per_atom": 434, "reference_structure": {"space_group": "Immm", "cell": {"a": 4.046, "b": 8.712, "c": 10.017}, "sites": [["Ba", "2a", 0, 0, 0], ["Si", "4j", 0.5, 0, 0.3412], ["Si", "8l", 0, 0.2012, 0.3462], ["O", "2d", 0.5, 0, 0.5], ["N", "4h", 0, 0.2796, 0.5], ["N", "4i", 0, 0, 0.3176], ["N", "8l", 0, 0.31, 0.1995]]}}, "ground_state": {"method": "r²SCAN", "program": "dft", "energy_above_hull_meV_per_atom": 0, "magnetic_order": "none"}, "notes_on_the_results": {"notes": ["The polarisation is given as this route's and not as the crystal's, since a path with a barrier of over 300 meV per atom doesn't show that a field could reverse the crystal.", "The path has a gap at every point that was calculated.", "Another reference, in space group C2/m, lies 364 meV per atom above the crystal. Its unrelaxed path's barrier is 466 meV per atom. By that route the polarisation would be 50.4 μC/cm² along −c, since other atoms end in other places, and so more or less charge is carried across the crystal.", "Of three possible references that were found, DFT was given only the two that a learned potential, PET-OMat, chose after relaxing each itself. No value here is the potential's.", "The reference lies so high that it says little of how firmly the crystal is polar, and no depth is given for the polar well."]}, "run_times": {"this_property": ["The learned potential PET-OMat, screening of polarisation-switching paths (16 atoms, 3 paths): 20 s on 4 vCPUs (AMD EPYC).", "r²SCAN relaxation, 2 runs (16 atoms): 13 s (72 k-points, 2 steps) and 39 s (45 k-points, 13 steps) on 4 vCPUs.", "r²SCAN relaxation, 2 runs (16 atoms, 45 k-points): 5 s (2 steps) and 39 s (14 steps) on 16 vCPUs.", "r²SCAN single point (16 atoms, 288 k-points): 8 s on 4 vCPUs (AMD EPYC).", "r²SCAN single point (16 atoms, 192 k-points): 4 s on 16 vCPUs (AMD EPYC).", "r²SCAN single point with band energies, 2 runs (16 atoms): 5 s (45 k-points, bands at 105 k-points) and 5 s (72 k-points, bands at 73 k-points) on 16 vCPUs (AMD EPYC).", "r²SCAN single point with band energies, 3 runs (16 atoms): from 5 s (45 k-points, bands at 5 k-points) to 14 s (72 k-points, bands at 8 k-points) on 4 vCPUs, summing to 29 s.", "r²SCAN single point with Berry-phase polarisation, 14 runs (16 atoms): from 18 s (5×5×5 k-mesh) to 62 s (6×6×6 k-mesh) on 4 vCPUs, summing to 6.9 min.", "Together these used 50 vCPU-minutes."]}}